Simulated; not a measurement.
{"formula": "Ni2Pd4Cu3", "space_group": "C2/m", "property": "relaxed structure and formation energy", "method": {"name": "r²SCAN", "program": "dft", "known_error": "On magnetic metals in our tests, it missed measured formation enthalpies by 0.08 eV per atom and volumes by 2% on average. Its competing phases and elements may have used any of our builds. Put on one zero, their energies agreed within 0.13 meV per atom in nine of ten, but about one magnetic run in fifty ended in another state."}, "notes": ["A learned potential took the relaxation's first steps, and DFT finished it. No distortion of lower symmetry was looked for, except any that an order of spins or orbitals brings, so the crystal may be unstable against one.", "The hull is built from a list of measured and predicted phases of these elements, in the same method. Most of those were relaxed by a learned potential and then loosely by DFT, which in a few left the potential's cell as it was.", "In our tests the cohesive energies of 22 transition metals missed by 0.4 eV per atom on average, and a compound carries its elements' errors in proportion.", "The states at the Fermi level are averaged over about 0.1 eV.", "A label such as Pd1 counts that element's sites, in the structure's order.", "The formation energy is relative to ferromagnetic fcc Ni, fcc Pd (ferromagnetic in r²SCAN, unlike the real metal; the moments lower that metal by about 10 meV per Pd atom) and fcc Cu.", "Our list of phases has no other structure of this formula, so none was compared.", "r²SCAN can give a metal moments that are too large, or that the real one lacks, and can choose the wrong order."], "caution": "Some of these results are doubtful; see the notes after them.", "structure": {"cell": {"a": 11.286, "b": 3.723, "c": 5.875, "beta": 109.13}, "sites": [["Ni", "4i", 0.3293, 0, 0.9998], ["Pd", "4i", 0.2244, 0, 0.32], ["Pd", "4i", 0.4525, 0, 0.6827], ["Cu", "2a", 0, 0, 0], ["Cu", "4i", 0.1118, 0, 0.6744]], "relaxed_in": "r²SCAN", "before_relaxation": {"source": "a calculated one from the Alexandria database", "space_group": "C2/m", "cell": {"a": 11.389, "b": 3.784, "c": 5.916, "beta": 108.95}, "sites": [["Ni", "4i", 0.3278, 0, 0.9976], ["Pd", "4i", 0.2247, 0, 0.3211], ["Pd", "4i", 0.4523, 0, 0.6832], ["Cu", "2a", 0, 0, 0], ["Cu", "4i", 0.1116, 0, 0.6737]]}}, "values": {"formation_energy_eV_per_atom": -0.023, "energy_above_hull_meV_per_atom": 63, "cohesive_energy_eV_per_atom": 4.18, "band_gap_eV": 0.0, "states_at_fermi_level_per_eV_per_atom": 0.72, "unenhanced_sommerfeld_coefficient_mJ_per_K2_per_mol_of_atoms": 1.71, "density_g_per_cm3": 10.45, "volume_Å3_per_atom": 12.96, "magnetic_order": "ferromagnetic", "kind_of_order_is_decided_in_this_method": false, "net_moment_μB_per_formula_unit": 2.27, "dimensions_of_bonding": 3, "is_polar": false, "nearest_neighbours_Å": {"Ni–Pd": 2.53, "Pd–Cu": 2.56, "Ni–Cu": 2.57}, "neighbours": {"Ni": "5 Pd at 2.53 to 2.67 Å, 5 Cu (1 at 2.57, 2 at 2.60 and 2 at 2.68 Å) and 2 Ni at 2.58 Å [cuboctahedron]", "Pd1": "3 Ni (1 at 2.53 and 2 at 2.57 Å), 4 Cu (1 at 2.61, 2 at 2.62 and 1 at 2.77 Å) and 5 Pd (4 at 2.73 and 1 at 2.75 Å) [cuboctahedron]", "Pd2": "2 Ni at 2.56 and 2.67 Å, 6 Cu (2 at 2.56, 2 at 2.60 and 2 at 2.72 Å) and 4 Pd (1 at 2.70, 2 at 2.73 and 1 at 2.75 Å) [cuboctahedron]", "Cu1": "6 Pd (4 at 2.56 and 2 at 2.61 Å), 2 Cu at 2.61 Å and 4 Ni at 2.68 Å [cuboctahedron]", "Cu2": "3 Ni (1 at 2.57 and 2 at 2.60 Å), 7 Pd at 2.60 to 2.77 Å and 2 Cu at 2.61 and 2.68 Å [cuboctahedron]"}, "lowest_mixture_of_other_formulas": [{"formula": "PdCu", "space_group": "Pm-3m", "share_of_atoms": 0.667, "formation_energy_eV_per_atom": -0.124, "structure_is_from": "the Materials Project"}, {"formula": "Ni", "share_of_atoms": 0.185}, {"formula": "NiPd3", "space_group": "P4/mmm", "share_of_atoms": 0.148, "formation_energy_eV_per_atom": -0.023, "structure_is_by_analogy": true}], "energy_above_that_mixture_meV_per_atom": 63}, "notes_on_the_results": {"notes": ["The magnetic order is undecided, since the lowest states are too close to rank with confidence."]}, "run_times": {"relaxation_and_ground_state": ["The learned potential PET-OMat, first guess at the structure, which DFT may not use (9 atoms): 8 s on 4 vCPUs (Intel Xeon).", "r²SCAN single point, 2 runs (9 atoms): 11 s (432 k-points, light settings) and 20 s (80 k-points, spin-polarised) on 4 vCPUs (AMD EPYC).", "r²SCAN single point, 20 runs (spin-polarised): from 10 s (9 atoms, 432 k-points, light settings) to 3.4 min (36 atoms, 256 k-points) on 16 vCPUs (AMD EPYC), summing to 18 min.", "r²SCAN relaxation, 6 runs (spin-polarised): from 21 s (9 atoms, 360 k-points, 5 steps) to 2.5 min (36 atoms, 112 k-points, 4 steps) on 16 vCPUs (AMD EPYC), summing to 8.2 min.", "r²SCAN single point with band energies (9 atoms, 1,024 k-points, bands at 488 k-points, spin-polarised): 76 s on 16 vCPUs (AMD EPYC).", "Together these used 7.4 vCPU-hours."]}}